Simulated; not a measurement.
{"formula": "Ba2Pd3ZnGa4", "space_group": "P-4m2", "property": "electric field gradients and quadrupole couplings", "method": {"name": "r²SCAN", "program": "dft", "known_error": "In our tests on 74 crystals, 83 quadrupole couplings of various elements lay typically 10% from the measured ones, and within 25% four times in five, though small ones can be far off."}, "caution": "Some of these results are doubtful; see the notes after them.", "values": {"sites": null}, "structure": {"cell": {"a": 4.515, "c": 10.532}, "sites": [["Ba", "2g", 0, 0.5, 0.2481], ["Pd", "1a", 0, 0, 0], ["Pd", "2g", 0, 0.5, 0.6223], ["Zn", "1b", 0.5, 0.5, 0], ["Ga", "1c", 0.5, 0.5, 0.5], ["Ga", "1d", 0, 0, 0.5], ["Ga", "2g", 0, 0.5, 0.8792]], "relaxed_in": "r²SCAN", "starting_structure": "a calculated one from the Alexandria database"}, "ground_state": {"method": "r²SCAN", "program": "dft", "energy_above_hull_meV_per_atom": 56, "magnetic_order": "none"}, "notes_on_the_results": {"notes": ["The gradients are for atoms at rest. Vzz is the tensor's principal value of largest size, in 10²¹ V/m², and η its asymmetry. C_Q is the size of eQVzz/h, for ⁶⁹Ga, which has spin 3/2 and Q = +171 mb (Stone, IAEA, INDC(NDS)-0833, 2021). A site's number counts its element's sites in the structure's order. None is given as a value, since a gradient at Ga didn't settle.", "The gradient at Ga1 didn't settle, since its Vzz of about −0.02 changes by 0.18 on a coarser mesh of k-points.", "At Ga2, Vzz = −1.26 along c and η = 0, so ⁶⁹Ga has C_Q = 5.22 MHz and its NQR line at 2.61 MHz. A coarser mesh of k-points changes it by 6%.", "At Ga3, Vzz = +1.26 at right angles to c and η = 0.61, so ⁶⁹Ga has C_Q = 5.19 MHz and its NQR line at 2.75 MHz. A coarser mesh of k-points changes it by 5%.", "By Löwdin's projections, Ga2's p orbital along the axis of Vzz holds 0.68 electrons, and the two across it 0.65 each on average; Ga3's p orbital along the axis of Vzz holds 0.71 electrons, and the two across it 0.84 each on average. These counts move charge from anions to cations, so they compare only between sites with like neighbours, and to about 0.03 electron. In our tests an imbalance of under 0.2 electron followed the gradient poorly.", "Vzz at other sites: Ba −1.24 (with η = 0.94, so of unsure sign), Pd1 +7.89, Pd2 −4.14, Zn +0.76.", "At another element's site that isn't called unsure, a coarser mesh of k-points may change the gradient by up to a quarter, or by 0.04 × 10²¹ V/m² where it is small."]}, "run_times": {"this_property": ["r²SCAN single point with electric field gradients (10 atoms, 1,960 k-points): 33 s on 16 vCPUs (AMD EPYC).", "r²SCAN single point with electric field gradients (10 atoms, 864 k-points): 65 s on 4 vCPUs (AMD EPYC).", "r²SCAN single point (10 atoms, 384 k-points): 48 s on 4 vCPUs (AMD EPYC).", "Together these used 16 vCPU-minutes."]}}